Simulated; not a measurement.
{"formula": "C22H12Br2N2O2", "space_group": "Pc", "property": "relaxed structure and formation energy", "method": {"name": "r²SCAN+rVV10", "program": "dft", "known_error": "On molecular and organic crystals with hydrogen in our tests, none with a Hubbard U, it put 14 formation energies 0.1 eV per atom below their measured enthalpies, and made volumes 5% too small, on average. Its competing phases and elements may have used any of our builds. Put on one zero, their energies agreed within 0.13 meV per atom in nine of ten, but about one magnetic run in fifty ended in another state."}, "notes": ["The hull is built from a list of measured and predicted phases of these elements, in the same method. Most of those were relaxed by a learned potential and then loosely by DFT, which in a few left the potential's cell as it was.", "The formation energy leaves out zero-point energy, which matters with so much hydrogen.", "The cohesive energy is relative to free atoms, and not to free molecules.", "An organic compound can lie far above the hull and still keep, since its bonds change only over high barriers.", "The groups are judged by their atoms' distances, and leave out bonds to metals.", "A label such as C1 counts that element's sites, in the structure's order.", "The formation energy is relative to graphite, H₂ molecules, O₂ molecules, N₂ molecules and solid Br₂.", "Our list of phases has no other structure of this formula, so none was compared."], "caution": "Some of these results are doubtful; see the notes after them.", "values": {"formation_energy_eV_per_atom": 0.057, "energy_above_hull_meV_per_atom": 396, "cohesive_energy_eV_per_atom": 5.34, "band_gap_eV": 1.55, "gap_is_direct": true, "least_direct_gap_eV": 1.55, "density_g_per_cm3": 1.88, "volume_Å3_per_atom": 10.97, "magnetic_order": "none", "covalent_groups_of_non_metals_per_formula_unit": {"C16H10": 1, "C6H2Br2N2O2": 1}, "dimensions_of_bonding": 0, "is_polar": true, "nearest_neighbours_Å": {"C–H": 1.08, "O–N": 1.21, "C–N": 1.32, "C–C": 1.36, "C–Br": 1.88}, "neighbours": {"C1, C4, C5, C9, C10, C11, C16, C18, C19, C20, C21 and C22": "1 H at 1.08 to 1.09 Å and 2 C at 1.36 to 1.43 Å (C–C–C 120 to 122°)", "C2, C6, C7, C12, C13 and C17": "3 C at 1.40 to 1.43 Å", "C3 and C14": "2 C at 1.36 to 1.42 Å (117 to 118° apart) and 1 Br at 1.88 Å", "C8 and C15": "1 N at 1.32 to 1.34 Å and 2 C at 1.41 to 1.42 Å", "H1, H2, H3, H4, H5, H6, H7, H8, H9, H10, H11 and H12": "1 C at 1.08 to 1.09 Å", "O1": "1 N at 1.21 Å", "O2": "2 N at 1.35 and 1.47 Å (110° apart)", "N1": "2 O at 1.21 and 1.47 Å and 1 C at 1.34 Å", "N2": "1 C at 1.32 Å and 1 O at 1.35 Å (C–N–O 106°)", "Br1 and Br2": "1 C at 1.88 Å"}, "lowest_mixture_of_other_formulas": [{"formula": "C", "share_of_atoms": 0.55}, {"formula": "NH4Br", "space_group": "P-43m", "share_of_atoms": 0.3, "formation_energy_eV_per_atom": -0.6, "structure_is_from": "the Materials Project"}, {"formula": "H2O", "space_group": "R-3", "share_of_atoms": 0.15, "formation_energy_eV_per_atom": -1.067, "structure_is_from": "the Materials Project"}], "energy_above_that_mixture_meV_per_atom": 396}, "structure": {"cell": {"a": 7.732, "b": 7.515, "c": 16.082, "beta": 110.02}, "sites": [["C", "2a", 0, 0.0197, 0], ["C", "2a", 0.0504, 0.0514, 0.6782], ["C", "2a", 0.0838, 0.4409, 0.1379], ["C", "2a", 0.0841, 0.4105, 0.2218], ["C", "2a", 0.0789, 0.0919, 0.7686], ["C", "2a", 0.1662, 0.057, 0.5533], ["C", "2a", 0.1917, 0.0939, 0.6435], ["C", "2a", 0.2455, 0.3975, 0.1204], ["C", "2a", 0.2357, 0.1729, 0.821], ["C", "2a", 0.2416, 0.3403, 0.2891], ["C", "2a", 0.3107, 0.1015, 0.5205], ["C", "2a", 0.3573, 0.1734, 0.6989], ["C", "2a", 0.3806, 0.2153, 0.7882], ["C", "2a", 0.3984, 0.2972, 0.2728], ["C", "2a", 0.4031, 0.3246, 0.1865], ["C", "2a", 0.4705, 0.1759, 0.5738], ["C", "2a", 0.5, 0.2134, 0.6648], ["C", "2a", 0.5448, 0.295, 0.8415], ["C", "2a", 0.6638, 0.2887, 0.7212], ["C", "2a", 0.6861, 0.3282, 0.8087], ["C", "2a", 0.8626, 0.0599, 0.0346], ["C", "2a", 0.8874, 0.0266, 0.1228], ["H", "2a", -0.0304, 0.0585, 0.7939], ["H", "2a", 0.2354, 0.3239, 0.3549], ["H", "2a", 0.2535, 0.208, 0.8888], ["H", "2a", 0.2908, 0.0746, 0.4515], ["H", "2a", 0.5789, 0.2083, 0.5479], ["H", "2a", 0.5598, 0.331, 0.9089], ["H", "2a", 0.7728, 0.3161, 0.695], ["H", "2a", 0.7351, 0.1191, 0.9923], ["H", "2a", 0.8136, 0.3875, 0.8515], ["H", "2a", 0.7806, 0.0615, 0.1494], ["H", "2a", 0.9793, 0.0482, 0.9311], ["H", "2a", 0.9617, 0.438, 0.2378], ["O", "2a", 0.2075, 0.4621, 0.971], ["O", "2a", 0.4747, 0.3445, 0.0695], ["N", "2a", 0.2861, 0.4118, 0.0463], ["N", "2a", 0.5379, 0.294, 0.1554], ["Br", "2a", 0.6087, 0.2054, 0.3604], ["Br", "2a", 0.8788, 0.4662, 0.5478]], "relaxed_in": "r²SCAN+rVV10", "before_relaxation": {"source": "a measured one from the Crystallography Open Database", "space_group": "Pc", "cell": {"a": 7.851, "b": 7.657, "c": 16.296, "beta": 111.09}, "sites": [["C", "2a", 0, 0.017, 0], ["C", "2a", 0.0583, 0.0561, 0.676], ["C", "2a", 0.0905, 0.4394, 0.132], ["C", "2a", 0.0949, 0.4123, 0.2142], ["C", "2a", 0.0973, 0.0975, 0.767], ["C", "2a", 0.1662, 0.0602, 0.5507], ["C", "2a", 0.1947, 0.096, 0.6401], ["C", "2a", 0.2463, 0.3944, 0.1138], ["C", "2a", 0.2495, 0.1739, 0.817], ["C", "2a", 0.2514, 0.3445, 0.282], ["C", "2a", 0.3057, 0.1031, 0.5189], ["C", "2a", 0.3632, 0.1752, 0.6945], ["C", "2a", 0.3914, 0.2149, 0.7837], ["C", "2a", 0.4024, 0.299, 0.2661], ["C", "2a", 0.4033, 0.3218, 0.1802], ["C", "2a", 0.4632, 0.1764, 0.569], ["C", "2a", 0.4973, 0.214, 0.6602], ["C", "2a", 0.5571, 0.2922, 0.8343], ["C", "2a", 0.6605, 0.2897, 0.7157], ["C", "2a", 0.6885, 0.3275, 0.8021], ["C", "2a", 0.8736, 0.0559, 0.0335], ["C", "2a", 0.8954, 0.0232, 0.1213], ["H", "2a", 0.0091, 0.0685, 0.7922], ["H", "2a", 0.2494, 0.331, 0.3396], ["H", "2a", 0.266, 0.2024, 0.8761], ["H", "2a", 0.287, 0.0788, 0.4591], ["H", "2a", 0.5528, 0.2039, 0.5445], ["H", "2a", 0.5777, 0.3209, 0.8938], ["H", "2a", 0.7538, 0.3154, 0.6933], ["H", "2a", 0.7633, 0.1084, 0.9962], ["H", "2a", 0.8003, 0.3783, 0.8388], ["H", "2a", 0.8025, 0.0538, 0.1433], ["H", "2a", 0.9769, 0.0423, 0.9399], ["H", "2a", 0.9896, 0.4395, 0.2275], ["O", "2a", 0.2041, 0.4523, 0.9657], ["O", "2a", 0.4684, 0.3393, 0.0632], ["N", "2a", 0.2827, 0.4047, 0.0416], ["N", "2a", 0.5364, 0.2907, 0.1503], ["Br", "2a", 0.6111, 0.2081, 0.354], ["Br", "2a", 0.8857, 0.4663, 0.543]]}}, "measured": ["Measured at 173 K: a = 7.851 Å, b = 7.657 Å, c = 16.296 Å and β = 111.09° (Britton, Acta Crystallographica E, 2004; COD 2203793). The relaxed volume is 3.9% smaller. In the measured cell, the relaxed fractional coordinates put every atom but H within 0.12 Å of its measured place, and every H within 0.28 Å. A measured place of H is often rough, above all where it was found with X-rays, which hardly see H and put it too near the atom that it is bonded to. One C atom's nearest N in the measured crystal lies at 1.31 Å, and in the relaxed one those two lie 1.34 Å apart. Either the calculation or the measurement may be at fault, since published coordinates are often much less sure than the cell."], "notes_on_the_results": {"notes": ["DFT reaches this structure both by itself and after a learned potential has taken the relaxation's first steps. No distortion of lower symmetry was looked for, except any that an order of spins or orbitals brings, so the crystal may be unstable against one.", "The strongest bonds, judged by their lengths, form separate C₁₆H₁₀ and C₆H₂O₂N₂Br₂ groups, and the shortest contact between those is H–H at 2.18 Å. That joins two of one kind of part, and not parts of different kinds. Between atoms other than H it is C–O at 3.31 Å.", "No moments survive from a start with parallel spins.", "The band gap is direct, at the zone-boundary point k = (0, 0.5, 0). Here k is in the reciprocal axes of the conventional cell.", "In our tests on crystals of molecules, so narrow a gap in r²SCAN+rVV10 was typically 25 to 40% narrower than HSE06's, which may itself be too narrow."]}, "run_times": {"relaxation_and_ground_state": ["The learned potential PET-MAD, first guess at the structure, which DFT may not use (80 atoms): 62 s on 4 vCPUs (AMD EPYC).", "r²SCAN+rVV10 single point, 2 runs (80 atoms, 12 k-points, spin-polarised): 28 to 35 s each on 16 vCPUs (Intel Xeon).", "r²SCAN+rVV10 relaxation, 4 runs (80 atoms): from 30 s (12 k-points, 2 steps) to 97 s (12 k-points, 19 steps) on 16 vCPUs (Intel Xeon), summing to 3.6 min.", "r²SCAN+rVV10 single point with band energies, 2 runs (80 atoms, 12 k-points): 31 s (bands at 26 k-points) and 34 s (bands at 10 k-points) on 16 vCPUs (Intel Xeon).", "Together these used 96 vCPU-minutes."]}}